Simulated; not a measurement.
{"material": "amorphous SiO₂/largely crystalline HfO₂ with an oxide layer of 50% Mo and 50% Pr", "family": "dipole layers between amorphous silica and largely crystalline hafnia", "design": {"dopant": "Pr", "codopant": "Mo", "share": 50}, "added_cations_1e14_per_cm2": {"Mo": 3.63, "Pr": 3.63}, "method": "Learned potentials made this structure. NEP89 quenched the two films, and PET-MAD relaxed them, and then, with every mass set to 25 u, melted the middle of the stack at 5000 K, held it at 3200 K for 4.5 ps, cooled it to 1400 K in 9 ps and then to 100 K, and relaxed it. r²SCAN in our DFT code at 500 eV (PAW, Γ point, dipole correction) then relaxed it for up to 12 steps, towards 0.12 eV/Å. Atoms tagged 0 stayed where the potentials put them, and those tagged 2 moved as one body. The undoped stacks' and crystalline oxides' values were calculated beforehand in our DFT code, with the same PAW files. A threshold shift is the vacuum step of a blank, which is the same stack with a layer of HfO₂, less this stack's. The learned potential is poor for open 4f shells, so it melted La in place of Pr, and only the DFT relaxation tells the two apart. There Pr is trivalent, with its 4f electrons held in the core, so their levels are left out of the gap.", "check_against_measurements": "This method missed its check: for six elements, differences between mean shifts were 0.32 V off, where 0.25 was allowed and predicting no change gives 0.44. That supports a large change's direction, and not its size. The other quantities are unchecked. No measured shift was compared for Mo. No measured shift was compared for Pr.", "limits": "There is no silicon channel, gate metal or fixed charge, and the layer was put at the interface by hand. The potentials have no explicit long-range electrostatics. PET-MAD's energies favour large dipoles more than r²SCAN's do, so it probably exaggerates differences between layers. The slab's free faces can set its gap. The melt's height is fixed by an assumed volume for each oxide, which the added thickness mostly repeats.", "note": "This is one small glass. Its step scatters from glass to glass by 0.6 to 1.2 V, depending on the layer, so only the mean of many is a prediction. A state's shares are as our DFT code divides it among the atoms, and another division would give other shares.", "caution": "Some of these results are doubtful; see the notes after them.", "zero_of_the_shifts": "The blank only adds HfO₂ to HfO₂, which should shift nothing, yet its vacuum step lies 0.26 ± 0.05 V from that of the stack with no layer, for an unknown cause. So the zero of these shifts is unsure by about that much, and those from the blank were mostly more negative than the measured ones.", "threshold_shift_of_all_cells_V": {"mean": -0.447, "standard_error": 0.077, "cells": 127, "mean_from_the_stack_with_no_layer": -0.185}, "r2SCAN": {"vacuum_step_hafnia_less_silica_eV": -1.133, "slab_gap_eV": 1.873, "highest_filled_state_shares": {"O": 0.95, "Si": 0.03, "Hf": 0.0, "Mo": 0.01, "Pr": 0.01}, "lowest_empty_state_shares": {"O": 0.34, "Si": 0.0, "Hf": 0.04, "Mo": 0.61, "Pr": 0.0}, "threshold_shift_V": 0.117, "largest_force_left_eV_per_angstrom": 0.542, "dopants": {"Mo": {"effective_coordination_number": 4.68, "oxygen_bond_angstrom": 1.841, "share_of_its_oxygens_on_Si": 0.2, "share_of_its_oxygens_on_Hf": 0.45}, "Pr": {"effective_coordination_number": 6.58, "oxygen_bond_angstrom": 2.463, "share_of_its_oxygens_on_Si": 0.26, "share_of_its_oxygens_on_Hf": 0.57}}, "Si_O_Si_bridges": 44, "oxygens_on_one_Si": 8, "O_O_bonds": 0}, "structure_from_the_learned_potentials": {"cell_angstrom": [10.5, 10.5, 30.0], "elements": "O Si O O O Si Si Si Si O O Si O O O O Si O O O O O O Si O Si O O O O O Si O O O O Si O O Si O O Si O Si Si O O O Si Si Si Si O Si Si O Si O O O Si Si O O O O O O O O O O Hf O O O Hf Hf Hf O O O Hf O O O O Hf Hf Hf Hf O Hf Hf O O O O O Hf Hf O O O Hf Hf Hf O O O O O O O Hf O O O O O O O Hf O O Hf Hf Hf O O Hf O O O O Hf O O O O O O Hf Mo O O O Mo O O Pr O O Mo O Pr O O O O O O O O O Pr O Mo Pr", "tags": "10011101111111000001100011010111011110101011100001010001110100000111000122221112212121111111212211222121222122221112111221121212211122112211221211111111111111111111111111", "positions_angstrom": [[4.569, 10.016, 13.204], [4.524, 10.298, 5.833], [1.972, 4.996, 6.379], [3.198, 10.477, 9.758], [4.896, 7.292, 14.551], [4.607, 2.755, 12.259], [3.104, 3.962, 6.949], [9.826, 6.591, 12.029], [5.986, 0.297, 13.508], [1.131, 8.766, 10.006], [7.462, 2.816, 16.147], [1.805, 10.136, 10.564], [3.308, 1.841, 12.74], [9.232, 5.1, 12.224], [4.598, 0.019, 7.471], [3.506, 0.895, 5.17], [0.924, 6.164, 6.844], [7.426, 4.479, 6.226], [9.435, 8.549, 8.543], [0.851, 6.499, 12.546], [5.835, 1.658, 12.538], [1.912, 10.171, 6.775], [0.801, 6.593, 8.413], [9.848, 1.529, 6.177], [9.586, 9.385, 14.643], [8.863, 9.352, 13.21], [3.828, 8.836, 5.609], [9.312, 2.435, 11.392], [4.62, 3.964, 6.282], [2.213, 4.839, 10.926], [5.838, 7.055, 11.886], [0.083, 7.711, 9.343], [3.237, 8.404, 8.127], [7.335, 4.09, 10.791], [5.188, 4.307, 17.745], [2.181, 9.983, 12.124], [3.118, 0.256, 13.195], [7.57, 10.186, 7.426], [8.967, 7.792, 12.708], [2.565, 8.672, 6.653], [9.625, 10.391, 12.203], [9.697, 3.078, 6.584], [8.44, 3.714, 11.932], [6.9, 6.431, 9.559], [5.563, 7.127, 10.22], [2.15, 1.126, 6.053], [9.974, 0.565, 7.49], [9.91, 5.659, 6.46], [6.497, 2.114, 6.813], [3.566, 4.635, 10.031], [7.138, 0.727, 6.243], [9.692, 0.914, 10.951], [8.919, 4.444, 6.932], [8.658, 4.427, 8.55], [4.135, 9.626, 8.756], [7.279, 4.836, 9.356], [5.231, 8.646, 9.632], [1.962, 5.295, 12.498], [6.092, 4.233, 8.428], [0.738, 0.857, 10.414], [2.488, 2.455, 6.949], [8.942, 10.105, 8.308], [6.124, 3.7, 6.885], [1.508, 7.546, 6.17], [8.492, 1.073, 5.398], [4.368, 6.056, 10.103], [8.74, 0.336, 9.756], [9.794, 6.877, 10.448], [3.309, 4.565, 8.414], [6.03, 0.002, 5.297], [0.724, 1.404, 5.32], [4.333, 3.327, 10.712], [3.616, 2.9, 23.012], [5.367, 4.017, 23.294], [0.12, 5.427, 22.812], [5.36, 5.388, 24.762], [8.819, 4.257, 21.248], [7.186, 0.388, 20.758], [3.607, 5.782, 20.614], [7.119, 1.434, 24.403], [7.117, 0.177, 22.821], [8.907, 1.708, 21.189], [1.866, 0.138, 24.775], [1.722, 3.141, 19.46], [7.114, 8.151, 23.004], [5.401, 9.616, 21.146], [1.846, 9.577, 21.072], [8.901, 9.557, 21.121], [8.896, 8.313, 19.308], [3.664, 0.644, 20.691], [7.003, 5.709, 20.621], [0.026, 9.544, 16.436], [3.605, 5.428, 22.812], [5.682, 2.764, 19.081], [8.87, 4.016, 23.296], [8.863, 5.39, 24.763], [6.994, 7.024, 18.956], [5.335, 4.345, 20.881], [8.872, 0.138, 24.773], [5.367, 0.138, 24.776], [5.364, 9.268, 23.303], [0.165, 5.859, 20.693], [3.614, 0.176, 22.819], [2.428, 0.29, 14.665], [0.119, 2.901, 23.014], [3.61, 6.679, 24.397], [1.867, 4.018, 23.3], [0.151, 0.403, 20.72], [0.118, 0.178, 22.815], [0.113, 8.152, 23.007], [5.37, 2.581, 24.823], [1.859, 7.831, 24.827], [0.171, 7.193, 19.095], [1.895, 6.893, 20.892], [5.542, 1.6, 20.78], [3.618, 1.431, 24.403], [3.666, 9.869, 19.156], [2.958, 4.763, 18.945], [3.655, 7.285, 19.108], [1.87, 2.58, 24.83], [5.365, 7.828, 24.825], [8.883, 8.824, 17.307], [7.821, 3.361, 13.379], [7.112, 6.681, 24.392], [0.065, 9.708, 19.137], [7.11, 5.427, 22.808], [1.886, 8.416, 19.279], [8.865, 9.269, 23.299], [0.119, 1.429, 24.403], [8.074, 5.493, 16.267], [1.69, 3.385, 17.348], [5.361, 8.422, 19.413], [7.121, 2.902, 23.009], [8.86, 7.83, 24.824], [10.328, 4.342, 19.313], [1.799, 4.325, 21.144], [1.863, 9.269, 23.3], [3.612, 8.151, 23.013], [3.607, 2.27, 19.259], [1.82, 1.592, 20.856], [1.864, 5.389, 24.774], [8.868, 2.581, 24.83], [5.427, 8.679, 17.315], [0.113, 6.682, 24.397], [5.149, 6.084, 13.324], [9.815, 3.832, 15.127], [7.66, 1.754, 19.106], [1.835, 9.017, 17.244], [8.1, 4.087, 15.158], [3.348, 6.122, 12.884], [5.372, 6.894, 20.905], [6.011, 6.52, 16.643], [4.858, 4.123, 13.089], [5.994, 0.483, 15.117], [8.95, 3.062, 19.829], [10.235, 0.915, 16.43], [7.519, 0.436, 16.904], [8.811, 6.77, 20.795], [6.552, 5.449, 14.342], [5.543, 1.27, 17.777], [7.17, 9.628, 19.211], [3.663, 2.755, 15.967], [3.443, 5.556, 16.118], [7.3, 9.878, 13.156], [1.656, 4.103, 13.5], [10.39, 1.954, 19.235], [1.269, 2.468, 15.043], [7.459, 4.142, 19.213], [3.438, 4.133, 17.072], [3.963, 10.382, 16.665]]}, "structure_after_r2SCAN": {"cell_angstrom": [10.5, 10.5, 30.0], "elements": "O Si O O O Si Si Si Si O O Si O O O O Si O O O O O O Si O Si O O O O O Si O O O O Si O O Si O O Si O Si Si O O O Si Si Si Si O Si Si O Si O O O Si Si O O O O O O O O O O Hf O O O Hf Hf Hf O O O Hf O O O O Hf Hf Hf Hf O Hf Hf O O O O O Hf Hf O O O Hf Hf Hf O O O O O O O Hf O O O O O O O Hf O O Hf Hf Hf O O Hf O O O O Hf O O O O O O Hf Mo O O O Mo O O Pr O O Mo O Pr O O O O O O O O O Pr O Mo Pr", "tags": "10011101111111000001100011010111011110101011100001010001110100000111000122221112212121111111212211222121222122221112111221121212211122112211221211111111111111111111111111", "positions_angstrom": [[4.549, 10.348, 13.383], [4.524, 10.298, 5.833], [1.972, 4.996, 6.379], [3.194, 10.515, 9.708], [5.216, 7.735, 14.342], [4.541, 2.968, 12.167], [3.104, 3.962, 6.949], [9.802, 6.755, 12.049], [6.047, 0.579, 13.307], [1.118, 8.823, 9.993], [7.667, 3.3, 16.18], [1.792, 10.218, 10.489], [3.25, 2.06, 12.761], [9.201, 5.258, 12.315], [4.598, 0.019, 7.471], [3.506, 0.895, 5.17], [0.924, 6.164, 6.844], [7.426, 4.479, 6.226], [9.435, 8.549, 8.543], [0.832, 6.762, 12.548], [5.763, 1.852, 12.294], [1.912, 10.171, 6.775], [0.801, 6.593, 8.413], [9.848, 1.529, 6.177], [9.4, 9.859, 14.503], [8.793, 9.595, 13.041], [3.828, 8.836, 5.609], [9.359, 2.606, 11.264], [4.62, 3.964, 6.282], [2.23, 5.163, 10.88], [5.966, 7.106, 11.773], [0.096, 7.729, 9.339], [3.237, 8.404, 8.127], [7.342, 4.242, 10.785], [5.673, 4.83, 17.273], [2.224, 10.122, 12.048], [3.062, 0.463, 13.135], [7.57, 10.186, 7.426], [8.955, 7.996, 12.678], [2.565, 8.672, 6.653], [9.672, 10.544, 12.059], [9.697, 3.078, 6.584], [8.467, 3.846, 11.883], [6.94, 6.502, 9.413], [5.633, 7.185, 10.14], [2.15, 1.126, 6.053], [9.974, 0.565, 7.49], [9.91, 5.659, 6.46], [6.497, 2.114, 6.813], [3.543, 4.78, 9.992], [7.138, 0.727, 6.243], [9.716, 1.073, 10.822], [8.919, 4.444, 6.932], [8.658, 4.427, 8.55], [4.135, 9.626, 8.756], [7.279, 4.894, 9.31], [5.266, 8.709, 9.604], [2.047, 5.664, 12.439], [6.092, 4.233, 8.428], [0.762, 0.962, 10.289], [2.488, 2.455, 6.949], [8.942, 10.105, 8.308], [6.124, 3.7, 6.885], [1.508, 7.546, 6.17], [8.492, 1.073, 5.398], [4.432, 6.139, 10.004], [8.727, 0.428, 9.701], [9.793, 6.913, 10.452], [3.309, 4.565, 8.414], [6.03, 0.002, 5.297], [0.724, 1.404, 5.32], [4.21, 3.414, 10.618], [4.175, 3.635, 22.586], [5.925, 4.752, 22.867], [0.678, 6.162, 22.385], [5.918, 6.123, 24.336], [9.38, 4.947, 20.807], [7.726, 1.012, 20.314], [4.176, 6.406, 20.168], [7.678, 2.169, 23.976], [7.675, 0.912, 22.395], [9.438, 2.423, 20.804], [2.424, 0.873, 24.348], [2.276, 3.773, 19.082], [7.672, 8.886, 22.578], [5.95, 10.313, 20.698], [2.441, 10.263, 20.684], [9.465, 10.282, 20.726], [9.538, 8.948, 18.956], [4.25, 1.295, 20.231], [7.524, 6.318, 20.198], [0.573, 10.018, 15.892], [4.163, 6.163, 22.385], [6.301, 3.235, 18.466], [9.428, 4.751, 22.87], [9.422, 6.126, 24.337], [7.435, 7.505, 18.503], [5.858, 5.051, 20.527], [9.43, 0.873, 24.347], [5.925, 0.874, 24.35], [5.922, 10.004, 22.877], [0.706, 6.479, 20.263], [4.172, 0.911, 22.393], [2.235, 0.462, 14.538], [0.677, 3.636, 22.588], [4.168, 7.414, 23.971], [2.425, 4.753, 22.874], [0.75, 1.061, 20.322], [0.677, 0.914, 22.389], [0.671, 8.888, 22.58], [5.929, 3.316, 24.396], [2.417, 8.566, 24.4], [0.754, 7.764, 18.691], [2.468, 7.539, 20.473], [6.118, 2.289, 20.284], [4.176, 2.166, 23.976], [4.183, 10.44, 18.737], [3.494, 5.354, 18.468], [4.236, 7.859, 18.644], [2.428, 3.316, 24.404], [5.923, 8.564, 24.398], [9.553, 9.269, 16.976], [7.859, 3.41, 13.31], [7.67, 7.416, 23.966], [0.663, 10.279, 18.833], [7.668, 6.162, 22.381], [2.449, 9.012, 18.907], [9.423, 10.004, 22.873], [0.677, 2.165, 23.977], [8.512, 5.94, 15.69], [2.133, 3.946, 16.974], [5.925, 9.019, 18.992], [7.679, 3.637, 22.583], [9.418, 8.566, 24.397], [10.87, 4.937, 18.91], [2.37, 5.002, 20.72], [2.421, 10.004, 22.874], [4.17, 8.887, 22.586], [4.153, 2.867, 18.739], [2.429, 2.259, 20.465], [2.422, 6.124, 24.347], [9.426, 3.316, 24.403], [6.037, 9.237, 16.895], [0.671, 7.418, 23.97], [5.185, 6.334, 13.282], [9.977, 3.844, 14.893], [8.29, 2.272, 18.662], [2.31, 9.529, 16.878], [8.318, 4.335, 14.95], [3.392, 6.553, 12.806], [5.92, 7.582, 20.516], [6.495, 6.988, 16.314], [4.784, 4.367, 12.904], [6.351, 0.903, 14.839], [9.494, 3.664, 19.428], [10.577, 1.316, 16.126], [8.034, 0.706, 16.503], [9.344, 7.43, 20.361], [6.511, 5.544, 14.282], [6.071, 1.595, 17.471], [7.763, 10.149, 18.818], [4.084, 2.977, 15.718], [3.912, 5.776, 15.493], [7.225, 10.061, 12.807], [1.814, 4.46, 13.422], [10.962, 2.555, 18.855], [1.592, 2.839, 14.925], [7.991, 4.675, 18.82], [3.928, 4.504, 16.646], [4.447, 10.832, 16.297]]}, "notes_on_the_results": {"known_limit": "Where our DFT code holds a lanthanide's 4f shell in the core, it uses pslibrary's PAW files with an added f projector. That projector was set by agreement with VASP, so a repeat in VASP isn't wholly independent. "}, "run_times": ["melt and quench of 2 cells with the learned potential PET-MAD, 64 runs (170 atoms): 4,188 to 8,327 s each on 4 vCPUs (AMD EPYC).", "r²SCAN relaxation in our DFT code, 128 runs (170 atoms): 178 to 1,289 s each on 16 vCPUs (AMD EPYC, Intel Xeon).", "HSE06 single point in our DFT code, 4 runs (170 atoms): 519 to 1,327 s each on 16 vCPUs (AMD EPYC, Intel Xeon)."]}